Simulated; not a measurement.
{"formula": "Zr13Ru2", "space_group": "P-1", "property": "electric field gradients and quadrupole couplings", "method": {"name": "r²SCAN", "program": "dft", "known_error": "In our tests on 74 crystals, 83 quadrupole couplings of various elements lay typically 10% from the measured ones, and within 25% four times in five, though small ones can be far off."}, "notes": ["The gradients are for atoms at rest. Vzz is the tensor's principal value of largest size. A coupling is the size of eQVzz/h, for the isotope's tabulated quadrupole moment Q (Stone, IAEA, INDC(NDS)-0833, 2021). A site's number counts its element's sites in the structure's order."], "caution": "Some of these results are doubtful; see the notes after them.", "values": {"sites": {"Zr1": {"Vzz_1e21_V_per_m2": 8.2, "asymmetry": 0.67, "isotope": "91Zr", "quadrupole_coupling_size_MHz": 34.9, "highest_NQR_line_MHz": 9.75}, "Zr2": {"Vzz_1e21_V_per_m2": 8.52, "asymmetry": 0.22, "isotope": "91Zr", "quadrupole_coupling_size_MHz": 36.3, "highest_NQR_line_MHz": 10.8}, "Zr3": {"Vzz_1e21_V_per_m2": -2.44, "asymmetry": 0.24, "isotope": "91Zr", "quadrupole_coupling_size_MHz": 10.4, "highest_NQR_line_MHz": 3.08}, "Zr4": {"Vzz_1e21_V_per_m2": 3.21, "asymmetry": 0.7, "isotope": "91Zr", "quadrupole_coupling_size_MHz": 13.6, "highest_NQR_line_MHz": 3.79}, "Zr5": {"Vzz_1e21_V_per_m2": -4.31, "asymmetry": 0.4, "isotope": "91Zr", "quadrupole_coupling_size_MHz": 18.3, "highest_NQR_line_MHz": 5.34}, "Zr6": {"Vzz_1e21_V_per_m2": -7.05, "asymmetry": 0.98, "isotope": "91Zr", "quadrupole_coupling_size_MHz": 30.0, "highest_NQR_line_MHz": 7.96}, "Zr7": {"Vzz_1e21_V_per_m2": 5.05, "asymmetry": 0.93, "isotope": "91Zr", "quadrupole_coupling_size_MHz": 21.5, "highest_NQR_line_MHz": 5.76}, "Ru": {"Vzz_1e21_V_per_m2": -9.99, "asymmetry": 0.39, "Vzz_axis": "at 88° to its shortest bond (to Zr)", "isotope": "101Ru", "quadrupole_coupling_size_MHz": 111, "highest_NQR_line_MHz": 32.4}}}, "structure": {"cell": {"a": 5.993, "b": 7.57, "c": 8.37, "alpha": 63.25, "beta": 90.76, "gamma": 79.62}, "sites": [["Zr", "1a", 0, 0, 0], ["Zr", "2i", 0.0398, 0.5565, 0.6662], ["Zr", "2i", 0.2008, 0.9863, 0.6399], ["Zr", "2i", 0.2389, 0.5986, 0.9955], ["Zr", "2i", 0.2582, 0.1393, 0.2256], ["Zr", "2i", 0.437, 0.2075, 0.8511], ["Zr", "2i", 0.4728, 0.3483, 0.4209], ["Ru", "2i", 0.186, 0.751, 0.3329]], "relaxed_in": "r²SCAN", "starting_structure": "a calculated one from the Alexandria database"}, "ground_state": {"method": "r²SCAN", "program": "dft", "energy_above_hull_meV_per_atom": 91, "magnetic_order": "none"}, "notes_on_the_results": {"notes": ["By Löwdin's projections, Ru's d orbitals hold 7.46 electrons, and dxy + dx²−y² − (dxz + dyz)/2 − dz² is +0.02, with z along the axis of Vzz. These counts move charge from anions to cations, so they compare only between sites with like neighbours, and to about 0.03 electron. A positive imbalance makes Vzz more positive, but uneven p orbitals, which aren't counted, often outweigh it.", "At Zr1, Zr2, Zr3, Zr4, Zr5, Zr6 and Zr7, a coarser mesh of k-points may change the gradient by up to a quarter, or by 0.04 × 10²¹ V/m² where it is small.", "Where the asymmetry is near 1, Vzz's sign and axis say little."]}, "run_times": {"this_property": ["r²SCAN single point with electric field gradients, 2 runs (15 atoms): 37 s (294 k-points) and 1.9 min (648 k-points) on 16 vCPUs (Intel Xeon).", "r²SCAN single point (15 atoms, 294 k-points): 51 s on 16 vCPUs (Intel Xeon).", "Together these used 55 vCPU-minutes."]}}